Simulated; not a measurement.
{"fragment": "Hf(NH)Cl2", "formula": "HfHNCl2", "face": "HfN(100)", "about": "Part of a network of reactions for the thermal atomic layer deposition of HfN on itself. The slab was cut from the crystal at rev-vdW-DF2's lattice (a = 4.529 Å), and is 6.9 Å thick, with its lowest 50% of atoms held and Hf and N outermost. In rev-vdW-DF2 it had the lowest surface energy of 6 endings with the film's own formula, of 6 low-index faces that aren't polar, each in its smallest cell. In rev-vdW-DF2's tests of this slab with Cl, CO and an adatom, a finer k-mesh than the energies' moved an energy of adsorption by up to 0.02 eV (1.1%), a wider cell (where the site was the same) by 0.01 eV (0.6%), and more held layers by 0.07 eV (3.0%), where the percentages are of those energies' mean size. Its low work function can bring the program's warning of density in the vacuum, but 7.5 Å more vacuum moved the energies of NH₃, NH₂ and Br by at most 0.001 eV (0.1% of their binding). Vibrations are taken on a rigid slab, so by the reduced mass the stretch of a bond to one of its N, other than H's, can be a quarter or more too low.", "method": "Plane-wave PAW DFT. rev-vdW-DF2 made the structures and vibrations, from starts that learned potentials proposed, and r²SCAN+rVV10, optB88-vdW and RPBE are single points on those structures. optB88-vdW is close kin to rev-vdW-DF2, so their agreement shows little, and RPBE has no dispersion, so it binds large fragments too weakly. A star marks what is adsorbed. Each fragment is alone in its cell on a clean face, where a film that grows is crowded and rough. Energies are electronic, with no zero-point energy unless they say so. The slab is Hf40N40, with its lowest 40 atoms held, in a cell of 1.03 nm² by 25 Å, with a dipole correction. Its k-mesh is 2×2 shifted for structures and 3×3 for energies, which are extrapolated from a Gaussian smearing of 0.2 eV. Each energy had a search for lower electronic states. rev-vdW-DF2's also tested for a magnet, and the other methods have spin only where it found one. Free molecules and solids were relaxed in rev-vdW-DF2 too, in cells and meshes of their own, and each method has one cutoff for them and the slab. Atoms count as bonded within 1.22 times the sum of their covalent radii plus 0.1 Å, and hollows of different stacking aren't told apart. Wavenumbers are with the slab held still, so by the reduced mass the stretch of a bond to one of its atoms is too low, by up to about half where that atom is much the lighter.", "search": "The learned potential PET-MAD relaxed 112 starts, which were made by docking it at random sites. It then tried 64 changes to the lowest. Another learned potential relaxed 144 more starts. DFT relaxed 5 of the proposed structures.", "known_errors": ["Against 9 binding energies of H, O and small molecules on Ru, Rh and Ir, derived from measurements, the mean absolute error was 0.33 eV (29% of the mean size) in rev-vdW-DF2, 0.49 (43%) in r²SCAN+rVV10, 0.33 (29%) in optB88-vdW and 0.29 (25%) in RPBE. In rev-vdW-DF2, all of them were too strong. RPBE's error is mostly that of NH₃ and two alkanes, which it binds too weakly or not at all. In rev-vdW-DF2, 7 differences between them of over 0.2 eV (0.61 on average) were 25% off, and 100% had the right sign. So rev-vdW-DF2 missed our pass mark (0.2 eV and 25%, with differences under 50% off and 85% right in sign). Trends between faces are barely tested. No measured case had a halogen, a precursor or a large ligand, or was on Mo or a compound.", "In all 26 whole reactions that were checked against tabulated enthalpies (of metal halides, carbonyls and RuO₄), all four methods put the way from the gaseous precursor to the film too far uphill, by a mean 1.6 to 1.9 eV a molecule (47% to 57% of the mean size). Their spread doesn't show this error, and how it's shared among the steps is unknown.", "A random 75 early fragments were searched again, about three times as hard and from another seed. In rev-vdW-DF2 that found a state over 0.1 eV lower (3% of a mean formation energy) in 6 of them, by at most 0.8 eV. The larger ones among them had had about 50 to 65 starts on PET-MAD, where later ones have 112."], "formation_energy_eV": {"reaction": "Hf(solid) + 2 HCl(g) + NH3(g) → Hf(NH)Cl2* + 2 H2(g)", "rev-vdW-DF2": -5.78, "r²SCAN+rVV10": -6.51, "optB88-vdW": -6.18, "RPBE": -4.55, "range": "1.96 eV, 34% of their mean size (0.73 eV without RPBE)", "signs": "agree"}, "in_rev-vdW-DF2": {"bonded": "Hf to 4 Hf and 1 N; Cl to 1 Hf (×2); N to 1 Hf", "bonds_to_the_slab_Å": {"Hf1–N(s)": [2.08], "Hf1–Hf(s)": [3.05, 3.19, 3.21, 3.25], "Cl2–Hf(s)": [2.66], "Cl3–Hf(s)": [2.62], "N4–Hf(s)": [2.16]}, "own_bonds_Å": {"Hf1–Cl2": 2.57, "Hf1–Cl3": 2.55, "Hf1–N4": 1.97, "N4–H5": 1.02}, "bader_charge_e": -0.81, "bader_charges_e": {"Hf1": 1.76, "Cl2": -0.74, "Cl3": -0.71, "N4": -1.46, "H5": 0.35}, "work_function_eV": {"clean": 2.87, "with_it": 3.45}, "d_band_centre_of_the_bonded_atoms_when_clean_eV": 1.44, "moment_of_the_cell_μB": 0.75, "largest_move_of_a_slab_atom_Å": 0.24, "wavenumbers_cm-1": "58 77 85 111 158 165 170 182 243 258 402 439 588 661 3443", "poses_and_their_eV_above_it_on_the_structures_mesh": [["Hf to 4 Hf and 1 N; Cl to 1 Hf (×2); N to 1 Hf", 0.0], ["Hf to 4 Hf and 1 N; Cl to 1 Hf (×2); N to 1 Hf", 0.04], ["Hf to 4 Hf and 1 N; Cl to 1 Hf; N to 1 Hf", 0.18], ["Hf to 4 Hf and 1 N; Cl to 1 Hf; N to 1 Hf", 0.41]], "structure_Å": "Hf1 0.00 0.00 2.13; Cl2 2.19 -1.24 2.62; Cl3 1.28 2.16 2.57; N4 -1.81 0.76 2.21; H5 -2.56 1.03 2.86; Hf(s) -0.96 -2.12 -0.06; Hf(s) 1.14 2.07 -0.04; Hf(s) -2.02 1.02 0.08; Hf(s) 2.17 -1.08 -0.04; N(s) 0.08 -0.01 0.05"}, "run_times": ["a search for a fragment's poses with the learned potential PET-MAD (85 atoms): 356 s on 16 vCPUs (AMD EPYC).", "relaxations with a learned potential, and not DFT (85 atoms): 25 s on one shared H100.", "rev-vdW-DF2 relaxation of a slab, 6 runs (80 to 85 atoms): 41 to 347 s each on 16 vCPUs (AMD EPYC, Intel Xeon).", "rev-vdW-DF2 single point on a slab, with a search for lower electronic states, 3 runs (80 to 85 atoms): 50 to 1,095 s each on 16 vCPUs (AMD EPYC, Intel Xeon).", "r²SCAN+rVV10 single point on a slab, with a search for lower electronic states, 2 runs (80 to 85 atoms): 185 to 1,422 s each on 16 vCPUs (AMD EPYC, Intel Xeon).", "optB88-vdW single point on a slab, with a search for lower electronic states, 2 runs (80 to 85 atoms): 68 to 330 s each on 16 vCPUs (AMD EPYC).", "RPBE single point on a slab, with a search for lower electronic states, 2 runs (80 to 85 atoms): 60 to 1,305 s each on 16 vCPUs (AMD EPYC, Intel Xeon).", "rev-vdW-DF2 force constants of an adsorbate by finite differences in the DFT code (85 atoms): 1,378 s on 16 vCPUs (AMD EPYC)."]}